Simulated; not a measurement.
{"formula": "La8Al", "space_group": "I4/mmm", "property": "Bader charges", "method": {"name": "r²SCAN, with Bader's analysis of the density", "program": "our DFT code", "known_error": "In our tests on over 100 crystals, our DFT code's and VASP's mean charges of an element differed by 0.01 e in the median, and by about 0.3 e at most, in perchlorates, where our DFT code's match a calculation with all the electrons."}, "notes": ["Sites are numbered by element in the order of the structure's list, and are given only where an element's atoms differ by 0.05 e or more.", "A Bader charge is not an oxidation state: in a salt it's usually smaller, and in an alloy it also counts how the atoms share the space.", "Our own script averages the atoms' charges, and gives any maximum of the density on a bond between two like atoms of a non-metal or metalloid to those atoms.", "Electrons between the atoms, as in an electride, count as an atom's unless the density has a maximum there."], "values": {"mean_charges_e": {"La": 0.18, "Al": -1.44}, "charges_of_unlike_sites_e": {"La1": 0.13, "La2": 0.23}, "mean_basin_volumes_Å3": {"La": 33.9, "Al": 35.3}}, "structure": {"cell": {"a": 11.047, "c": 5.029}, "sites": [["La", "8h", 0.3351, 0.3351, 0], ["La", "8i", 0.3088, 0, 0], ["Al", "2a", 0, 0, 0]], "relaxed_in": "r²SCAN", "starting_structure": "a calculated one from the Alexandria database"}, "ground_state": {"method": "r²SCAN", "program": "our DFT code", "energy_above_hull_meV_per_atom": 66, "magnetic_order": "none"}, "run_times": {"this_property": ["Our DFT code, r²SCAN single point with Bader charges (9 atoms, 320 k-points): 27 s on 4 vCPUs (AMD EPYC)."]}}